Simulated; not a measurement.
{"formula": "Mg2Mo3O8", "space_group": "P6_3mc", "property": "point defect", "of": {"defect": "N on O's site", "site": ["O", "2a", 0, 0, 0.0543]}, "method": {"name": "r²SCAN supercell at one k-point, searched from several starting structures in PBEsol, relaxed in VASP, given its energies by single points in our DFT code, corrected for its size, and set against HSE06's band edges", "program": "VASP 6.6.1 for the supercells' structures, with our DFT code for their energies, our DFT code for the band edges and the permittivity, and pydefect 0.10.1 for the correction", "known_error": "Twenty-four acceptors' levels were 0.26 eV from measured ones on average, and mostly too deep, and localised holes were up to 0.8 eV too deep; formation energies were 0.5 eV off for Schottky and Frenkel pairs, nearly all in halides, and a like calculation of neutral oxygen vacancies was 0.8 eV off. All those tests but the oxygen vacancies' had VASP's energies for the supercells, and not our DFT code's. The cells weren't relaxed again in our DFT code, which would usually change the energies only slightly."}, "notes": ["The remaining notes are on the crystal's structure and ground state.", "The gap in r²SCAN is typically 20 to 30% too narrow, by our tests."], "caution": "Some of these results are doubtful; see the notes after them.", "values": {"host_band_gap_eV": 2.98, "stable_charges": null, "transition_levels": [{"charges": "+1/0", "above_valence_band_eV": null, "below_conduction_band_eV": null}, {"charges": "0/-1", "above_valence_band_eV": null, "below_conduction_band_eV": null}], "formation_energy_with_fermi_level_at_valence_band_top_eV": {"+1": null, "0": 1.44, "-1": 2.92}, "formation_energy_with_fermi_level_in_mid_gap_eV": null, "growth_for_these_energies": {"favours_the_defect": "most", "chemical_potentials_from_elements_at_0_K_eV": {"N": -1.03, "O": -3.25}, "in_equilibrium_with": ["N₂ gas at 1000 K and 1 bar", "solid MgO from the Materials Project", "solid Mo₅N₆ (structure by analogy)"]}, "unpaired_electrons": {"+1": null, "0": 1, "-1": 0}}, "structure": {"cell": {"a": 5.754, "c": 9.923}, "sites": [["Mg", "2b", "1/3", "2/3", 0], ["Mg", "2b", "1/3", "2/3", 0.4355], ["Mo", "6c", 0.1455, 0.8545, 0.6968], ["O", "2a", 0, 0, 0.0543], ["O", "2b", "1/3", "2/3", 0.8024], ["O", "6c", 0.1674, 0.8326, 0.3138], ["O", "6c", 0.4875, 0.5125, 0.5806]], "relaxed_in": "r²SCAN", "starting_structure": "a measured one from the Crystallography Open Database"}, "ground_state": {"method": "r²SCAN", "program": "our DFT code", "energy_above_hull_meV_per_atom": 0, "magnetic_order": "none"}, "notes_on_the_results": {"notes": ["Charges from +1 to −1 were calculated, in a supercell of 78 atoms whose images lie 9.9 Å apart. There, at one mean-value k-point, away from Γ, VASP relaxed nine defect structures with PBEsol, and then, with r²SCAN, the best at each charge that the defect held. A relaxation stops, often at its first step in the second functional, once it is predicted to gain under 4 meV more in the first or 8 meV in the second, and that gain is counted. One that runs out of steps may have up to 50 meV left. The size correction (after Kumagai and Oba) uses a static permittivity of 6.8 to 13.8 by axis. Of three sites it is on the one that is lowest at a charge of −1, by 0.44 and 0.58 eV in PBEsol. Its other charges were started only there, and on another site its levels may differ. Of the four sites that O has, only three were calculated.", "Aligned by the mean electrostatic potential, HSE06's valence-band top lies 0.58 eV below r²SCAN's, and its conduction-band bottom 0.41 eV above r²SCAN's, whose gap is 1.99 eV with the supercell's settings. Unless it is said below, a deep level stays put while those edges move, so its depth changes by that edge's shift.", "The formation energies and levels are from single points in our DFT code with r²SCAN, at the same k-point, on the structures that VASP relaxed: the perfect cell's and the defect's at charges of +1, 0 and −1, and also as the trapped hole distorts it. The elements' energies are our DFT code's too, as the chemical potentials are. The structures, the spins, the orbitals that decide which states count and the relaxation that follows a capture are VASP's. So are r²SCAN's own gap and band edges above, and the energy by which the perfect crystal traps a carrier, which therefore compares only roughly with the energies here.", "The level (+1/0) isn't settled, since if the localised hole comes out too deep, it comes out too near the valence band. At the level (0/−1) the hole is localised on and around one Mo (one with 1 N and 5 O neighbours). Its energy is taken from the orbital that it empties, in the distorted cell with that orbital filled, since r²SCAN would spread it out, and moves with the valence-band top from r²SCAN to HSE06. In our tests holes that spread this far over their neighbours came out 0.2 to 0.3 eV too deep in a cell of the usual size.", "At a charge of −1, it has 3 Mo at 2.01 Å, where O had 3 Mo at 2.03 Å. At a charge of +1, it has 3 Mo at 1.92 to 2.25 Å, where O had 3 Mo at 2.03 Å, and lies 0.3 Å off the site. At a charge of 0 the defect has the localised hole. 26% of its orbital is on one Mo, with 50% in all on two more Mo and 7% on one N nearby. The first Mo's 5 bonds to O, of 1.96 to 2.20 Å, shorten by between 0.00 and 0.08 Å, and its bond to N, of 2.01 Å, shortens by 0.03 Å.", "The following capture's numbers are only for information, and aren't settled, since the carrier is loosely trapped, and in GaN such a one's emission came out 0.8 eV too low. At a charge of 0 the defect can capture an electron from the conduction-band bottom, which frees 1.49 eV. The atoms then move, by 1.2 amu^½ Å in mass-weighted distance, and give 0.63 eV to phonons, so the emission peaks at 0.87 eV. Of that relaxation, 0.18 eV is the correction for the cell's size, mostly for the ions' polarisation beyond it. The motion and its forces are only those within the cell. By the forces that set off that motion, the phonons' mean energy is 64 meV, and so the Huang–Rhys factor is 9.8. That makes the band 0.47 eV wide at half its height in the cold, and 0.51 eV at 300 K. The two states' parabolas cross 0.30 eV up, which is the classical barrier to capture without light. Any error in HSE06's gap passes into these energies.", "By this method a hole also traps itself in the perfect crystal, by 0.61 eV, so no more than the rest of its depth binds it to the defect.", "N₂ and O₂ are taken as no richer than at 1000 K and 1 bar, and all else is at 0 K. With the Fermi level less than 0.06 eV below the conduction-band bottom its energy is below zero, so it would form until it had pushed the Fermi level back.", "The charge 0 came out stable by no more than this method's error, so it may not be stable at all. Only the nearest neighbours are listed, so longer bonds may be left out. In such a compound of Mo, HSE06's gap may be too wide as well as too narrow, and the levels' depths err with it. The edges' error also passes into the formation energies of charged states, and of those with a shallow or localised carrier.", "With two or more holes, this defect may have a lower structure than the search found, since the atoms around it can then bond or move in more ways than were tried. So the values that this is likeliest to change aren't given, and the others are for the structures that were found."]}, "run_times": {"this_property": ["Our DFT code, r²SCAN single point, 6 runs: from 14 s (26 atoms, 48 k-points) to 1.7 min (78 atoms, 1 k-point, spin-polarised) on 4 vCPUs (Intel Xeon), summing to 5.5 min.", "Our DFT code, HSE06 single point with band energies (26 atoms, 48 k-points, bands at 1 k-point): 59 s on 16 vCPUs (AMD EPYC).", "Our DFT code, r²SCAN single point with band energies, 2 runs (26 atoms, 75 k-points): 21 s (bands at 4 k-points) and 58 s (bands at 13 k-points) on 4 vCPUs (Intel Xeon).", "Our DFT code, r²SCAN DFPT Γ-point phonons, permittivity and Born charges with their ground state (26 atoms, 75 k-points, further k-points of its own for the field's response): 3.0 min on 16 vCPUs (Intel Xeon).", "pydefect, finite-size charge corrections, 14 runs: 2 to 4 s each on 4 vCPUs (AMD EPYC), summing to 40 s.", "Its runs, timed or not, include those on the perfect crystal, and any on an element, but not those behind its hull of competing phases."]}}